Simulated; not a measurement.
{"material": "amorphous SiO₂/largely crystalline HfO₂ with an oxide layer of 75% Sc and 25% Nb", "family": "dipole layers between amorphous silica and largely crystalline hafnia", "design": {"dopant": "Sc", "codopant": "Nb", "share": 25}, "added_cations_1e14_per_cm2": {"Nb": 1.81, "Sc": 5.44}, "method": "Learned potentials made this structure. NEP89 quenched the two films, and PET-MAD relaxed them, and then, with every mass set to 25 u, melted the middle of the stack at 5000 K, held it at 3200 K for 4.5 ps, cooled it to 1400 K in 9 ps and then to 100 K, and relaxed it. r²SCAN at 500 eV (PAW, Γ point, dipole correction) then relaxed it for up to 12 steps, towards 0.12 eV/Å. Atoms tagged 0 stayed where the potentials put them, and those tagged 2 moved as one body. The undoped stacks' and crystalline oxides' values were calculated beforehand in the DFT code, with the same PAW files. A threshold shift is the vacuum step of a blank, which is the same stack with a layer of HfO₂, less this stack's.", "check_against_measurements": "This method missed its check: for six elements, differences between mean shifts were 0.32 V off, where 0.25 was allowed and predicting no change gives 0.44. That supports a large change's direction, and not its size. The other quantities are unchecked. No measured shift was compared for Nb. Measured with Sc alone, in other stacks: −0.05 V for a whole film of its oxide, with fixed charge taken out (Adachi et al., ECS Transactions 11(4), 157, 2007).", "limits": "There is no silicon channel, gate metal or fixed charge, and the layer was put at the interface by hand. The potentials have no explicit long-range electrostatics. PET-MAD's energies favour large dipoles more than r²SCAN's do, so it probably exaggerates differences between layers. The slab's free faces can set its gap. The melt's height is fixed by an assumed volume for each oxide, which the added thickness mostly repeats.", "note": "This is one small glass. Its step scatters from glass to glass by 0.6 to 1.2 V, depending on the layer, so only the mean of many is a prediction. A state's shares are as the DFT code divides it among the atoms, and another division would give other shares.", "zero_of_the_shifts": "The blank only adds HfO₂ to HfO₂, which should shift nothing, yet its vacuum step lies 0.26 ± 0.05 V from that of the stack with no layer, for an unknown cause. So the zero of these shifts is unsure by about that much, and those from the blank were mostly more negative than the measured ones. This layer's mean shift is negative from the blank and positive from the stack with no layer, so the calculation doesn't show which way it moves a threshold.", "threshold_shift_of_all_cells_V": {"mean": -0.209, "standard_error": 0.058, "cells": 128, "mean_from_the_stack_with_no_layer": 0.055}, "r2SCAN": {"vacuum_step_hafnia_less_silica_eV": -2.915, "slab_gap_eV": 3.508, "highest_filled_state_shares": {"Si": 0.04, "O": 0.95, "Hf": 0.0, "Nb": 0.0, "Sc": 0.01}, "lowest_empty_state_shares": {"Si": 0.0, "O": 0.38, "Hf": 0.5, "Nb": 0.1, "Sc": 0.02}, "threshold_shift_V": 1.221, "largest_force_left_eV_per_angstrom": 0.076, "dopants": {"Nb": {"effective_coordination_number": 4.11, "oxygen_bond_angstrom": 1.887, "share_of_its_oxygens_on_Si": 0.22, "share_of_its_oxygens_on_Hf": 0.44}, "Sc": {"effective_coordination_number": 4.82, "oxygen_bond_angstrom": 2.064, "share_of_its_oxygens_on_Si": 0.38, "share_of_its_oxygens_on_Hf": 0.69}}, "Si_O_Si_bridges": 40, "oxygens_on_one_Si": 17, "O_O_bonds": 0}, "structure_from_the_learned_potentials": {"cell_angstrom": [10.5, 10.5, 29.0], "elements": "Si O O O O O Si O O O O O Si Si O Si O O O Si O O O Si O Si Si Si O O Si Si O Si Si Si O O O Si Si O Si O O Si O O O O O Si O Si O O O O Si O Si O Si O O O O O O O O O O O O O O O Hf Hf O O O O O Hf Hf Hf Hf O O O O O O O Hf O Hf Hf O Hf O Hf Hf O O O O O Hf O O O O O O Hf O O O Hf O O Hf Hf O Hf O O Hf O Hf Hf O Hf O O O O O O Hf Hf O O O Nb O Sc O Sc O O Nb Sc Sc O O O O Sc O O Sc O", "tags": "1101111100111111100001001000011101100010000010000010101010100010111001111112221212212121112122112122222122211121121221121211111222122122111222111111111111111111111111", "positions_angstrom": [[10.069, 1.845, 11.717], [9.924, 6.16, 11.183], [5.498, 1.942, 7.783], [7.09, 10.253, 11.06], [8.477, 1.753, 12.044], [3.552, 7.411, 10.255], [2.388, 6.555, 9.463], [3.149, 8.409, 12.665], [8.62, 5.064, 6.683], [3.021, 6.167, 7.989], [6.139, 2.16, 19.56], [2.4, 8.976, 16.838], [6.682, 8.744, 10.785], [7.096, 0.912, 12.188], [4.184, 5.923, 12.365], [7.331, 6.357, 13.772], [5.572, 8.175, 11.858], [2.45, 4.68, 5.78], [6.457, 4.384, 8.012], [3.416, 8.642, 6.244], [3.221, 0.674, 7.423], [8.072, 5.759, 9.352], [1.993, 8.897, 7.04], [6.089, 3.212, 6.96], [10.366, 9.77, 15.641], [8.752, 9.887, 7.305], [2.376, 6.126, 6.474], [6.188, 8.374, 7.795], [5.011, 3.895, 5.957], [3.879, 1.68, 9.924], [4.104, 7.425, 11.763], [4.337, 1.838, 11.483], [9.232, 0.253, 6.005], [8.397, 6.314, 10.867], [2.563, 9.101, 18.536], [0.744, 7.982, 7.566], [3.233, 3.182, 7.775], [9.786, 8.64, 7.477], [1.123, 7.548, 9.088], [7.53, 5.58, 7.799], [8.826, 3.444, 6.584], [0.48, 1.343, 7.623], [0.002, 1.269, 6.063], [3.533, 9.895, 5.213], [1.998, 5.348, 10.423], [3.462, 3.5, 6.176], [7.404, 2.807, 6.113], [4.726, 8.61, 7.177], [8.807, 0.345, 8.624], [3.287, 2.171, 5.269], [6.417, 0.212, 18.137], [3.953, 1.818, 8.324], [2.226, 4.658, 13.575], [2.821, 0.724, 5.816], [3.801, 3.224, 12.131], [9.991, 2.781, 5.656], [5.926, 1.9, 11.667], [9.069, 2.975, 8.126], [3.486, 9.843, 13.333], [6.768, 6.92, 7.377], [9.789, 1.638, 8.683], [0.836, 6.633, 6.636], [3.774, 4.529, 13.114], [7.237, 9.408, 7.131], [3.823, 0.488, 12.242], [10.415, 1.666, 10.162], [10.221, 3.425, 12.049], [3.229, 7.18, 5.563], [1.272, 0.677, 5.302], [8.009, 7.879, 10.827], [7.541, 5.674, 12.22], [5.998, 8.628, 9.349], [0.962, 5.457, 19.815], [8.952, 5.63, 19.937], [6.004, 4.604, 16.806], [10.029, 5.442, 23.737], [1.972, 5.448, 23.777], [7.54, 3.7, 21.969], [0.598, 0.94, 14.808], [0.824, 0.192, 23.357], [3.568, 0.084, 18.154], [10.066, 3.691, 21.78], [1.973, 8.941, 23.777], [1.882, 1.444, 16.34], [4.773, 5.454, 23.718], [7.628, 9.035, 18.278], [3.404, 8.946, 22.242], [7.728, 1.82, 18.324], [10.263, 3.804, 19.502], [10.203, 2.786, 14.924], [4.775, 1.953, 23.72], [0.83, 2.032, 19.534], [10.066, 7.194, 21.78], [4.815, 7.198, 21.76], [4.739, 1.791, 15.698], [8.872, 1.957, 20.154], [8.657, 5.449, 22.265], [6.18, 5.166, 19.681], [8.656, 1.949, 22.264], [0.824, 7.194, 23.359], [7.542, 7.201, 21.969], [6.065, 0.202, 23.352], [4.774, 8.951, 23.716], [10.18, 0.344, 19.743], [0.825, 3.693, 23.359], [2.286, 0.194, 21.959], [4.814, 3.697, 21.764], [8.73, 3.674, 18.207], [6.915, 7.143, 18.3], [9.0, 0.236, 18.136], [6.066, 3.7, 23.352], [3.666, 5.5, 20.117], [4.241, 6.761, 17.894], [7.214, 5.451, 23.781], [3.636, 1.9, 20.119], [2.288, 3.697, 21.962], [10.029, 8.95, 23.736], [6.645, 8.97, 14.539], [1.591, 7.507, 18.516], [1.975, 1.943, 23.776], [6.119, 8.958, 19.822], [6.066, 7.201, 23.349], [7.376, 2.278, 16.453], [7.26, 9.034, 16.335], [5.247, 7.073, 19.588], [10.29, 7.14, 19.709], [7.012, 0.174, 13.603], [3.405, 1.946, 22.245], [7.216, 1.953, 23.786], [7.538, 0.203, 21.97], [4.817, 3.663, 19.728], [7.213, 8.952, 23.782], [3.404, 5.448, 22.244], [5.029, 0.246, 19.598], [2.285, 7.196, 21.957], [8.656, 8.952, 22.263], [9.077, 8.938, 20.131], [9.55, 7.832, 17.876], [10.27, 5.24, 13.847], [4.813, 0.199, 21.763], [10.033, 1.943, 23.733], [10.064, 0.19, 21.777], [2.49, 5.508, 18.302], [8.928, 3.77, 13.713], [8.05, 7.801, 13.737], [4.604, 9.589, 14.522], [4.7, 4.402, 14.453], [6.048, 3.081, 15.429], [2.322, 10.441, 14.297], [7.463, 5.265, 18.192], [3.554, 8.8, 19.866], [4.7, 5.932, 15.977], [7.82, 5.164, 14.75], [0.346, 0.951, 12.791], [0.49, 8.321, 16.667], [1.059, 4.795, 15.267], [3.538, 0.225, 16.021], [0.554, 6.841, 15.736], [2.737, 5.514, 16.241], [5.886, 6.901, 14.5], [1.05, 3.988, 17.786], [0.802, 5.124, 11.985], [3.605, 3.717, 18.169], [7.032, 2.873, 13.897], [2.281, 2.21, 18.183], [1.19, 9.84, 19.019]]}, "structure_after_r2SCAN": {"cell_angstrom": [10.5, 10.5, 29.0], "elements": "Si O O O O O Si O O O O O Si Si O Si O O O Si O O O Si O Si Si Si O O Si Si O Si Si Si O O O Si Si O Si O O Si O O O O O Si O Si O O O O Si O Si O Si O O O O O O O O O O O O O O O Hf Hf O O O O O Hf Hf Hf Hf O O O O O O O Hf O Hf Hf O Hf O Hf Hf O O O O O Hf O O O O O O Hf O O O Hf O O Hf Hf O Hf O O Hf O Hf Hf O Hf O O O O O O Hf Hf O O O Nb O Sc O Sc O O Nb Sc Sc O O O O Sc O O Sc O", "tags": "1101111100111111100001001000011101100010000010000010101010100010111001111112221212212121112122112122222122211121121221121211111222122122111222111111111111111111111111", "positions_angstrom": [[10.118, 2.008, 11.649], [9.966, 6.317, 11.108], [5.498, 1.942, 7.783], [7.126, 10.319, 10.963], [8.55, 1.794, 11.989], [3.562, 7.522, 10.207], [2.416, 6.61, 9.446], [3.163, 8.51, 12.63], [8.62, 5.064, 6.683], [3.021, 6.167, 7.989], [6.119, 2.564, 19.307], [2.424, 9.302, 16.671], [6.695, 8.812, 10.736], [7.13, 1.023, 12.032], [4.2, 6.029, 12.288], [7.384, 6.495, 13.728], [5.591, 8.284, 11.842], [2.45, 4.68, 5.78], [6.457, 4.384, 8.012], [3.416, 8.642, 6.244], [3.221, 0.674, 7.423], [8.079, 5.768, 9.349], [1.993, 8.897, 7.04], [6.089, 3.212, 6.96], [10.386, 10.048, 15.462], [8.752, 9.887, 7.305], [2.376, 6.126, 6.474], [6.188, 8.374, 7.795], [5.011, 3.895, 5.957], [3.844, 1.726, 9.921], [4.117, 7.537, 11.709], [4.405, 1.927, 11.427], [9.232, 0.253, 6.005], [8.43, 6.39, 10.817], [2.554, 9.493, 18.348], [0.744, 7.982, 7.566], [3.233, 3.182, 7.775], [9.786, 8.64, 7.477], [1.129, 7.566, 9.09], [7.53, 5.58, 7.799], [8.826, 3.444, 6.584], [0.48, 1.343, 7.623], [0.002, 1.269, 6.063], [3.533, 9.895, 5.213], [2.065, 5.42, 10.444], [3.462, 3.5, 6.176], [7.404, 2.807, 6.113], [4.726, 8.61, 7.177], [8.807, 0.345, 8.624], [3.287, 2.171, 5.269], [6.423, 0.599, 17.916], [3.953, 1.818, 8.324], [2.215, 4.746, 13.496], [2.821, 0.724, 5.816], [3.871, 3.286, 12.14], [9.991, 2.781, 5.656], [6.004, 2.026, 11.455], [9.069, 2.975, 8.126], [3.547, 9.944, 13.278], [6.768, 6.92, 7.377], [9.789, 1.638, 8.683], [0.836, 6.633, 6.636], [3.762, 4.645, 13.032], [7.237, 9.408, 7.131], [3.997, 0.552, 12.2], [10.47, 1.748, 10.122], [10.161, 3.603, 11.952], [3.229, 7.18, 5.563], [1.272, 0.677, 5.302], [8.012, 7.941, 10.777], [7.623, 5.765, 12.212], [5.969, 8.641, 9.339], [0.922, 5.827, 19.575], [8.919, 6.017, 19.747], [5.971, 4.854, 16.732], [9.992, 5.854, 23.507], [1.935, 5.86, 23.546], [7.503, 4.112, 21.738], [0.693, 1.19, 14.684], [0.787, 0.605, 23.127], [3.581, 0.45, 17.972], [10.029, 4.104, 21.55], [1.936, 9.354, 23.547], [1.993, 1.79, 16.141], [4.736, 5.866, 23.488], [7.625, 9.42, 18.089], [3.367, 9.359, 22.012], [7.728, 2.201, 18.077], [10.226, 4.19, 19.266], [10.209, 2.962, 14.831], [4.738, 2.366, 23.49], [0.805, 2.443, 19.317], [10.029, 7.606, 21.55], [4.778, 7.611, 21.53], [4.869, 2.04, 15.565], [8.846, 2.354, 19.923], [8.62, 5.862, 22.034], [6.166, 5.585, 19.498], [8.619, 2.362, 22.034], [0.787, 7.607, 23.129], [7.505, 7.614, 21.739], [6.028, 0.614, 23.122], [4.736, 9.363, 23.486], [10.171, 0.744, 19.515], [0.788, 4.106, 23.129], [2.249, 0.606, 21.729], [4.777, 4.109, 21.534], [8.695, 4.08, 17.996], [6.878, 7.539, 18.099], [9.006, 0.627, 17.916], [6.029, 4.113, 23.122], [3.63, 5.898, 19.903], [4.214, 7.126, 17.696], [7.176, 5.864, 23.551], [3.62, 2.31, 19.894], [2.251, 4.109, 21.732], [9.992, 9.362, 23.506], [6.687, 9.139, 14.387], [1.566, 7.916, 18.372], [1.938, 2.355, 23.546], [6.099, 9.368, 19.623], [6.029, 7.614, 23.119], [7.537, 2.617, 16.185], [7.292, 9.36, 16.16], [5.226, 7.473, 19.377], [10.25, 7.515, 19.502], [6.979, 0.353, 13.476], [3.368, 2.359, 22.015], [7.179, 2.365, 23.556], [7.501, 0.615, 21.74], [4.82, 4.078, 19.489], [7.176, 9.365, 23.552], [3.367, 5.861, 22.014], [5.041, 0.662, 19.383], [2.248, 7.609, 21.727], [8.619, 9.365, 22.033], [9.059, 9.345, 19.913], [9.535, 8.172, 17.685], [10.244, 5.416, 13.804], [4.776, 0.612, 21.533], [9.996, 2.356, 23.503], [10.027, 0.602, 21.547], [2.461, 5.895, 18.096], [8.929, 3.933, 13.642], [8.126, 7.925, 13.697], [4.643, 9.694, 14.484], [4.677, 4.608, 14.384], [6.114, 3.37, 15.237], [2.402, 10.632, 14.195], [7.436, 5.662, 17.966], [3.524, 9.186, 19.68], [4.688, 6.18, 15.834], [7.794, 5.296, 14.749], [0.514, 1.208, 12.694], [0.515, 8.616, 16.49], [1.057, 4.99, 15.215], [3.632, 0.512, 15.862], [0.572, 7.104, 15.62], [2.736, 5.831, 16.057], [5.934, 7.071, 14.398], [1.001, 4.366, 17.518], [0.804, 5.275, 11.943], [3.552, 4.112, 17.977], [6.98, 3.138, 13.647], [2.286, 2.565, 17.986], [1.203, 10.288, 18.789]]}, "run_times": ["melt and quench of 2 cells with the learned potential PET-MAD, 64 runs (166 atoms): 2,977 to 4,756 s each on 4 vCPUs (AMD EPYC, Intel Xeon).", "r²SCAN relaxation, 128 runs (166 atoms): 106 to 1,069 s each on 16 vCPUs (AMD EPYC, Intel Xeon).", "HSE06 single point, 4 runs (166 atoms): 467 to 502 s each on 16 vCPUs (AMD EPYC)."]}